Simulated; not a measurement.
{"formula": "RuSbAs", "space_group": "P2_1/c", "property": "Bader charges", "method": {"name": "r²SCAN, with Bader's analysis of the density", "program": "our DFT code", "known_error": "In our tests on over 100 crystals, our DFT code's and VASP's mean charges of an element differed by 0.01 e in the median, and by about 0.3 e at most, in perchlorates, where our DFT code's match a calculation with all the electrons."}, "notes": ["A Bader charge is not an oxidation state: in a salt it's usually smaller, and in an alloy it also counts how the atoms share the space.", "Our own script averages the atoms' charges, and gives any maximum of the density on a bond between two like atoms of a non-metal or metalloid to those atoms.", "The values leave out spin–orbit coupling."], "caution": "The crystal's structure or ground state is in some doubt; see the notes after the results.", "values": {"mean_charges_e": {"Ru": -0.19, "Sb": 0.4, "As": -0.21}, "mean_basin_volumes_Å3": {"Ru": 17.0, "Sb": 21.3, "As": 19.0}}, "structure": {"cell": {"a": 6.205, "b": 6.464, "c": 6.505, "beta": 118.49}, "sites": [["Ru", "4e", 0.2368, 0.0066, 0.4916], ["Sb", "4e", 0.335, 0.6342, 0.6668], ["As", "4e", 0.1575, 0.1402, 0.8128]], "relaxed_in": "r²SCAN", "starting_structure": "a calculated one from the Alexandria database"}, "ground_state": {"method": "r²SCAN", "program": "our DFT code", "energy_above_hull_meV_per_atom": 20, "magnetic_order": "none"}, "notes_on_the_results": {"notes": ["The remaining notes are on the crystal's structure and ground state.", "In r²SCAN, a gap as narrow as this crystal's is often half the real one, or less."]}, "run_times": {"this_property": ["Our DFT code, r²SCAN single point with Bader charges (12 atoms, 180 k-points): 48 s on 4 vCPUs (AMD EPYC)."]}}